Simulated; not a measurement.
{"formula": "Ba6IrPdAg2", "space_group": "R3", "property": "Mössbauer parameters", "of": {"nucleus": "193Ir"}, "method": {"name": "r²SCAN", "program": "dft", "known_error": "These runs use's own PAW data, which differ from the ground state's."}, "notes": ["Spin–orbit coupling is left out, which can move the gradients at and beside Ir. In our tests it moved some heavy elements' by next to nothing, and Bi's in Bi₂Se₃ by over half."], "values": {"sites": {"Ir": {"isomer_shift_mm_per_s": 3.16, "quadrupole_splitting_mm_per_s": -0.16, "Vzz_1e21_V_per_m2": -1.04, "asymmetry": 0, "Vzz_axis": "along c"}}}, "structure": {"cell": {"a": 8.149, "c": 22.068}, "sites": [["Ba", "9b", 0.0043, 0.3822, 0], ["Ba", "9b", 0.0542, 0.7062, 0.8377], ["Ir", "3a", 0, 0, 0.2566], ["Pd", "3a", 0, 0, 0.7554], ["Ag", "3a", 0, 0, 0.0609], ["Ag", "3a", 0, 0, 0.5639]], "relaxed_in": "r²SCAN", "starting_structure": "a calculated one from the Alexandria database"}, "ground_state": {"method": "r²SCAN", "program": "dft", "energy_above_hull_meV_per_atom": 74, "magnetic_order": "none"}, "notes_on_the_results": {"notes": ["The parameters are for atoms at rest. Velocities are for the γ ray of 73 keV. The splitting has the sign of eQVzz, for the ground level's tabulated quadrupole moment Q of +751 mb (Stone, IAEA, INDC(NDS)-0833, 2021).", "At Ir, a coarser mesh of k-points changes the quadrupole splitting by 0.01 mm/s.", "By Löwdin's projections in the DFT code, Ir's d orbitals hold 8.35 electrons, and dxy + dx²−y² − (dxz + dyz)/2 − dz² is +0.01, with z along the axis of Vzz. These counts move charge from anions to cations, so they compare only between sites with like neighbours, and to about 0.03 electron. A positive imbalance makes Vzz more positive, but uneven p orbitals, which aren't counted, often outweigh it.", "The isomer shift is against Ir metal, from the density at the nucleus by a straight line that is fitted to the measured shifts of 7 sites. So few sites make the known error itself unsure, and five of them are complex ions, which we calculated in salts of our own choice."]}, "run_times": {"this_property": ["r²SCAN single point with electric field gradients (10 atoms, 10×10×10 k-mesh): 2.2 min on 16 vCPUs (Intel Xeon).", "r²SCAN single point with electric field gradients on a coarser k-mesh as a check (10 atoms, 448 k-points): 89 s on 4 vCPUs (Intel Xeon).", "r²SCAN single point (10 atoms, 6×6×6 k-mesh): 22 s on 16 vCPUs (AMD EPYC).", "Together these used 47 vCPU-minutes."]}}